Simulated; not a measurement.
{"formula": "Y3PtAg2In3", "space_group": "P-62m", "property": "relaxed structure and formation energy", "method": {"name": "r²SCAN", "program": "dft", "known_error": "On alloys and other crystals with few anions or none in our tests, it missed measured formation enthalpies by 0.05 eV per atom and volumes by 1.5% on average. Its competing phases and elements may have used any of our builds. Put on one zero, their energies agreed within 0.13 meV per atom in nine of ten, but about one magnetic run in fifty ended in another state."}, "notes": ["The values with spin–orbit coupling rest on a further run, with no atom moved. All the others leave it out.", "The hull is built from a list of measured and predicted phases of these elements, in the same method. Most of those were relaxed by a learned potential and then loosely by DFT, which in a few left the potential's cell as it was.", "In our tests the cohesive energies of 22 transition metals missed by 0.4 eV per atom on average, and a compound carries its elements' errors in proportion.", "The states at the Fermi level are averaged over about 0.1 eV.", "The formation energy is relative to hcp Y (ferromagnetic in r²SCAN, unlike the real metal; the moments lower that metal by about 40 meV per Y atom), fcc Pt, fcc Ag and tetragonal In.", "Our list of phases has no other structure of this formula, so none was compared."], "values": {"formation_energy_eV_per_atom": -0.698, "energy_above_hull_meV_per_atom": 28, "cohesive_energy_eV_per_atom": 4.14, "band_gap_eV": 0.0, "states_at_fermi_level_per_eV_per_atom": 0.52, "unenhanced_sommerfeld_coefficient_mJ_per_K2_per_mol_of_atoms": 1.23, "density_g_per_cm3": 8.3, "volume_Å3_per_atom": 22.72, "magnetic_order": "none", "formation_energy_with_spin_orbit_eV_per_atom": -0.696, "band_gap_with_spin_orbit_eV": 0.0, "states_at_fermi_level_with_spin_orbit_per_eV_per_atom": 0.52, "dimensions_of_bonding": 3, "is_polar": false, "nearest_neighbours_Å": {"Pt–In": 2.8, "Ag–In": 2.91, "Y–Pt": 3.06}, "neighbours": {"Y": "1 Pt at 3.06 Å, 4 Ag at 3.09 Å and 6 In (2 at 3.33 and 4 at 3.34 Å)", "Pt": "6 In at 2.80 Å and 3 Y at 3.06 Å", "Ag": "3 In at 2.91 Å and 6 Y at 3.09 Å", "In": "2 Pt at 2.80 Å, 2 Ag at 2.91 Å, 6 Y (2 at 3.33 and 4 at 3.34 Å) and 2 In at 3.41 Å"}, "shortest_distances_of_other_pairs_Å": {"Y–Y": 3.99, "Pt–Pt": 3.99, "Ag–Ag": 3.99}, "lowest_mixture_of_other_formulas": [{"formula": "YAgIn", "space_group": "P-62m", "share_of_atoms": 0.5, "formation_energy_eV_per_atom": -0.513, "structure_is_by_analogy": true}, {"formula": "Y3Pt2AgIn3", "space_group": "P-62m", "share_of_atoms": 0.5, "formation_energy_eV_per_atom": -0.939, "structure_is_from": "our own calculations"}], "energy_above_that_mixture_meV_per_atom": 28}, "structure": {"cell": {"a": 7.69, "c": 3.992}, "sites": [["Y", "3f", 0.3974, 0, 0], ["Pt", "1a", 0, 0, 0], ["Ag", "2d", "1/3", "2/3", 0.5], ["In", "3g", 0.7439, 0, 0.5]], "relaxed_in": "r²SCAN", "before_relaxation": {"source": "a calculated one from the Open Quantum Materials Database", "space_group": "P-62m", "cell": {"a": 7.738, "c": 3.968}, "sites": [["Y", "3f", 0.3967, 0, 0], ["Pt", "1a", 0, 0, 0], ["Ag", "2d", "1/3", "2/3", 0.5], ["In", "3g", 0.7417, 0, 0.5]]}}, "notes_on_the_results": {"notes": ["DFT reaches this structure both by itself and after a learned potential has taken the relaxation's first steps. No distortion of lower symmetry was looked for, except any that an order of spins or orbitals brings, so the crystal may be unstable against one.", "No lower state came from starting with parallel or opposed spins."]}, "run_times": {"relaxation_and_ground_state": ["The learned potential PET-MAD, first guess at the structure, which DFT may not use (9 atoms): 11 s on 4 vCPUs (Intel Xeon).", "r²SCAN single point, 11 runs (9 atoms): from 10 s (250 k-points, light settings) to 34 s (637 k-points) on 4 vCPUs (AMD EPYC), summing to 3.6 min.", "r²SCAN single point, 4 runs (18 atoms, spin-polarised, light settings): from 14 s (5×5×5 k-mesh) to 37 s (162 k-points) on 16 vCPUs (AMD EPYC), summing to 1.8 min.", "r²SCAN relaxation, 3 runs (9 atoms): from 14 s (112 k-points, 4 steps) to 25 s (225 k-points, 8 steps) on 4 vCPUs, summing to 62 s.", "r²SCAN relaxation (9 atoms, 637 k-points, 6 steps): 23 s on 16 vCPUs (AMD EPYC).", "r²SCAN single point with band energies (9 atoms, 250 k-points, bands at 128 k-points): 14 s on 16 vCPUs (AMD EPYC).", "r²SCAN single point with density of states (9 atoms, 128 k-points, 1,024-point k-mesh for the density of states): 28 s on 4 vCPUs (AMD EPYC).", "r²SCAN+SOC single point with density of states (9 atoms, 128 k-points, 1,024-point k-mesh for the density of states): 27 s on 16 vCPUs (AMD EPYC).", "Together these used 66 vCPU-minutes."]}}